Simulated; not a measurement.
{"formula": "Ag2GaSe2S", "space_group": "Cc", "property": "relaxed structure and formation energy", "method": {"name": "r²SCAN", "program": "dft", "known_error": "On compounds other than oxides and halides in our tests, it missed measured formation enthalpies by 0.06 eV per atom and volumes by 1.6% on average. Its competing phases and elements may have used one too. Put on one zero, their energies agreed within 0.13 meV per atom in nine of ten, but about one magnetic run in fifty ended in another state."}, "notes": ["A learned potential took the relaxation's first steps, and DFT finished it. No distortion of lower symmetry was looked for, except any that an order of spins or orbitals brings, so the crystal may be unstable against one.", "The hull is built from a list of measured and predicted phases of these elements, in the same method. Most of those were relaxed by a learned potential and then loosely by DFT, which in a few left the potential's cell as it was.", "In our tests the cohesive energies of 22 transition metals missed by 0.4 eV per atom on average, and a compound carries its elements' errors in proportion.", "The states at the Fermi level are averaged over about 0.1 eV.", "A label such as Ag1 counts that element's sites, in the structure's order.", "The formation energy is relative to fcc Ag, α-Ga, trigonal Se and orthorhombic S₈.", "Our list of phases has no other structure of this formula, so none was compared."], "values": {"formation_energy_eV_per_atom": -0.353, "energy_above_hull_meV_per_atom": 78, "cohesive_energy_eV_per_atom": 3.12, "band_gap_eV": 0.0, "states_at_fermi_level_per_eV_per_atom": 0.61, "unenhanced_sommerfeld_coefficient_mJ_per_K2_per_mol_of_atoms": 1.43, "density_g_per_cm3": 5.45, "volume_Å3_per_atom": 24.13, "magnetic_order": "none", "dimensions_of_bonding": 3, "is_polar": true, "nearest_neighbours_Å": {"Ga–S": 2.26, "Ga–Se": 2.41, "Ag–S": 2.47}, "neighbours": {"Ag1": "2 S at 2.47 and 2.48 Å and 2 Se at 2.59 and 2.68 Å [AgS₂Se₂ tetrahedron, angles 104 to 115°]", "Ag2": "1 S at 2.48 Å and 3 Se (1 at 2.58, 1 at 2.60 and 1 at 2.66 Å) [AgSSe₃ tetrahedron, angles 104 to 113°]", "Ga": "1 S at 2.26 Å and 3 Se (1 at 2.41, 1 at 2.44 and 1 at 2.45 Å) [GaSSe₃ tetrahedron, angles 106 to 113°]", "Se1": "2 Ga at 2.44 and 2.45 Å and 2 Ag at 2.66 and 2.68 Å", "Se2": "1 Ga at 2.41 Å and 3 Ag (1 at 2.58, 1 at 2.59 and 1 at 2.60 Å)", "S": "1 Ga at 2.26 Å and 3 Ag (1 at 2.47 and 2 at 2.48 Å)"}, "shortest_distances_of_other_pairs_Å": {"Ag–Ga": 3.83, "Ag–Ag": 3.99}, "lowest_mixture_of_other_formulas": [{"formula": "AgGaS2", "space_group": "I-42d", "share_of_atoms": 0.333, "formation_energy_eV_per_atom": -0.634, "structure_is_from": "the Materials Project"}, {"formula": "AgGaSe2", "space_group": "I-42d", "share_of_atoms": 0.278, "formation_energy_eV_per_atom": -0.542, "structure_is_from": "the Materials Project"}, {"formula": "Ag9GaSe6", "space_group": "P2_13", "share_of_atoms": 0.222, "formation_energy_eV_per_atom": -0.242, "structure_is_from": "the Materials Project"}, {"formula": "AgSe2", "space_group": "Pnnm", "share_of_atoms": 0.167, "formation_energy_eV_per_atom": -0.088, "structure_is_by_analogy": true}], "energy_above_that_mixture_meV_per_atom": 78}, "structure": {"cell": {"a": 7.04, "b": 12.488, "c": 6.961, "beta": 108.82}, "sites": [["Ag", "4a", 0, 0.0794, 0], ["Ag", "4a", 0.0125, 0.2458, 0.5153], ["Ga", "4a", 0.0356, 0.4198, 0.0234], ["Se", "4a", 0.401, 0.0742, 0.1524], ["Se", "4a", 0.4018, 0.2397, 0.6253], ["S", "4a", 0.374, 0.4171, 0.1255]], "relaxed_in": "r²SCAN", "before_relaxation": {"source": "a calculated one from the Open Quantum Materials Database", "space_group": "Cc", "cell": {"a": 7.157, "b": 12.521, "c": 7.06, "beta": 109.53}, "sites": [["Ag", "4a", 0, 0.0767, 0], ["Ag", "4a", 0.0114, 0.2454, 0.5148], ["Ga", "4a", 0.0327, 0.4185, 0.0225], ["Se", "4a", 0.3979, 0.0746, 0.1499], ["Se", "4a", 0.3988, 0.2421, 0.6253], ["S", "4a", 0.3706, 0.4162, 0.1268]]}}, "notes_on_the_results": {"notes": ["Through its 2 Se and 2 S, Ag1 shares corners with 7 Ag (Ag–S/Se–Ag 103 to 110°) and 5 Ga. Through its 3 Se and 1 S, Ag2 shares corners with 7 Ag (Ag–S/Se–Ag 103 to 110°) and 5 Ga. Through its 3 Se and 1 S, Ga shares corners with 10 Ag and 2 Ga (Ga–Se–Ga 110°).", "No lower state came from starting with parallel or opposed spins."]}, "run_times": {"relaxation_and_ground_state": ["The learned potential PET-MAD, first guess at the structure, which DFT may not use (12 atoms): 16 s on 4 vCPUs (AMD EPYC).", "r²SCAN single point, 3 runs (12 atoms): from 25 s (120 k-points, light settings) to 34 s (5×5×5 k-mesh, light settings) on 4 vCPUs (AMD EPYC), summing to 86 s.", "r²SCAN single point, 9 runs: from 19 s (12 atoms, 5×5×5 k-mesh, spin-polarised, light settings) to 40 s (24 atoms, 60 k-points, spin-polarised, light settings) on 16 vCPUs (AMD EPYC), summing to 3.9 min.", "r²SCAN relaxation (12 atoms, 135 k-points, 5 steps): 29 s on 16 vCPUs (AMD EPYC).", "r²SCAN single point with band energies (12 atoms, 180 k-points, bands at 222 k-points): 43 s on 16 vCPUs (AMD EPYC).", "Together these used 89 vCPU-minutes."]}}